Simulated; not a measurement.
{"formula": "Ti3Mn4P4", "space_group": "Immm", "property": "relaxed structure and formation energy", "method": {"name": "r²SCAN", "program": "dft", "known_error": "On magnetic metals in our tests, it missed measured formation enthalpies by 0.08 eV per atom and volumes by 2% on average. Its competing phases and elements may have used any of our builds. Put on one zero, their energies agreed within 0.13 meV per atom in nine of ten, but about one magnetic run in fifty ended in another state."}, "notes": ["A learned potential took the relaxation's first steps, and DFT finished it. No distortion of lower symmetry was looked for, except any that an order of spins or orbitals brings, so the crystal may be unstable against one.", "The hull is built from a list of measured and predicted phases of these elements, in the same method. Most of those were relaxed by a learned potential and then loosely by DFT, which in a few left the potential's cell as it was.", "In our tests the cohesive energies of 22 transition metals missed by 0.4 eV per atom on average, and a compound carries its elements' errors in proportion.", "The states at the Fermi level are averaged over about 0.1 eV.", "A label such as Ti1 counts that element's sites, in the structure's order.", "Our list of phases has no other structure of this formula, so none was compared.", "r²SCAN can give a metal moments that are too large, or that the real one lacks, and can choose the wrong order."], "structure": {"cell": {"a": 3.455, "b": 6.79, "c": 12.269}, "sites": [["Ti", "2a", 0, 0, 0], ["Ti", "4j", 0.5, 0, 0.3867], ["Mn", "8l", 0, 0.3017, 0.3261], ["P", "4h", 0, 0.204, 0.5], ["P", "4i", 0, 0, 0.2275]], "relaxed_in": "r²SCAN", "before_relaxation": {"source": "a calculated one from the Alexandria database", "space_group": "Immm", "cell": {"a": 3.526, "b": 6.628, "c": 11.972}, "sites": [["Ti", "2a", 0, 0, 0], ["Ti", "4j", 0.5, 0, 0.3839], ["Mn", "8l", 0, 0.3029, 0.3228], ["P", "4h", 0, 0.2058, 0.5], ["P", "4i", 0, 0, 0.2245]]}}, "values": {"formation_energy_eV_per_atom": -0.885, "energy_above_hull_meV_per_atom": 84, "cohesive_energy_eV_per_atom": 4.57, "band_gap_eV": 0.0, "states_at_fermi_level_per_eV_per_atom": 0.56, "unenhanced_sommerfeld_coefficient_mJ_per_K2_per_mol_of_atoms": 1.32, "density_g_per_cm3": 5.62, "volume_Å3_per_atom": 13.08, "magnetic_order": "antiferromagnetic", "kind_of_order_is_decided_in_this_method": true, "net_moment_μB_per_formula_unit": 0.0, "dimensions_of_bonding": 3, "is_polar": false, "nearest_neighbours_Å": {"Mn–P": 2.23, "Ti–P": 2.61}, "neighbours": {"Ti1": "6 P (4 at 2.65 and 2 at 2.79 Å), 8 Mn at 3.06 Å and 2 Ti at 3.45 Å [TiP₆ octahedron, angles 81 to 99°]", "Ti2": "6 P at 2.61 Å, 1 Ti at 2.78 Å and 6 Mn (4 at 2.78 and 2 at 2.94 Å) [distorted TiP₆ trigonal prism]", "Mn": "4 P (1 at 2.23, 2 at 2.29 and 1 at 2.38 Å), 3 Mn (2 at 2.64 and 1 at 2.69 Å) and 5 Ti (2 at 2.78, 1 at 2.94 and 2 at 3.06 Å) [MnP₄ tetrahedron, angles 98 to 117°]", "P1": "2 Mn at 2.23 Å (145° apart) and 6 Ti (4 at 2.61 and 2 at 2.65 Å)", "P2": "6 Mn (4 at 2.29 and 2 at 2.38 Å) and 3 Ti (2 at 2.61 and 1 at 2.79 Å)"}, "lowest_mixture_of_other_formulas": [{"formula": "TiMnP", "space_group": "Pnma", "share_of_atoms": 0.818, "formation_energy_eV_per_atom": -1.059, "structure_is_by_analogy": true}, {"formula": "MnP", "space_group": "Pnma", "share_of_atoms": 0.182, "formation_energy_eV_per_atom": -0.558, "structure_is_from": "the Materials Project"}], "energy_above_that_mixture_meV_per_atom": 84}, "notes_on_the_results": {"notes": ["Through its 6 P, Ti1 shares edges with 6 Ti and 8 Mn, and corners with 12 Ti (Ti–P–Ti 138 to 146°) and 4 Mn. Through its 6 P, Ti2 shares faces with 3 Ti, edges with 4 Ti and 6 Mn, and corners with 6 Ti (Ti–P–Ti 138 to 146°) and 8 Mn. Through its 4 P, Mn shares edges with 5 Ti and 3 Mn, and corners with 5 Ti and 10 Mn (Mn–P–Mn 98 to 147°).", "The formation energy is relative to ω-Ti (lower in r²SCAN than its usual form), antiferromagnetic δ-Mn (lower in r²SCAN than its usual form) and black P (measured enthalpies usually start from red P or else from white P, which lies higher)."]}, "run_times": {"relaxation_and_ground_state": ["The learned potential PET-OMat, first guess at the structure, which DFT may not use (11 atoms): 6 s on 4 vCPUs (AMD EPYC).", "r²SCAN single point, 4 runs (11 atoms, spin-polarised): from 31 s (225 k-points, light settings) to 40 s (64 k-points) on 4 vCPUs (AMD EPYC), summing to 2.3 min.", "r²SCAN relaxation, 3 runs (spin-polarised): from 16 s (11 atoms, 288 k-points, 6 steps) to 54 s (22 atoms, 144 k-points, 8 steps) on 16 vCPUs (AMD EPYC), summing to 90 s.", "r²SCAN single point, 7 runs (11 atoms, light settings): from 6 s (240 k-points) to 26 s (225 k-points, spin-polarised) on 4 vCPUs (AMD EPYC), summing to 1.7 min.", "r²SCAN single point, 18 runs (spin-polarised): from 8 s (11 atoms, 225 k-points, light settings) to 19 s (11 atoms, 648 k-points) on 16 vCPUs (AMD EPYC), summing to 4.5 min.", "r²SCAN single point with band energies (11 atoms, 648 k-points, bands at 414 k-points, spin-polarised): 28 s on 16 vCPUs (AMD EPYC).", "Together these used 2.0 vCPU-hours."]}}